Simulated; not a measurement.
{"formula": "Pd3InSb2", "space_group": "Cmcm", "property": "Bader charges", "method": {"name": "r²SCAN, with Bader's analysis of the density", "program": "our DFT code", "known_error": "In our tests on over 100 crystals, our DFT code's and VASP's mean charges of an element differed by 0.01 e in the median, and by about 0.3 e at most, in perchlorates, where our DFT code's match a calculation with all the electrons."}, "notes": ["A Bader charge is not an oxidation state: in a salt it's usually smaller, and in an alloy it also counts how the atoms share the space.", "Our own script averages the atoms' charges, and gives any maximum of the density on a bond between two like atoms of a non-metal or metalloid to those atoms.", "Electrons between the atoms, as in an electride, count as an atom's unless the density has a maximum there.", "The values leave out spin–orbit coupling."], "structure": {"cell": {"a": 12.297, "b": 6.941, "c": 5.711}, "sites": [["Pd", "4a", 0, 0, 0], ["Pd", "8e", 0.327, 0, 0], ["In", "4c", 0, 0.3487, 0.25], ["Sb", "8g", 0.1614, 0.8307, 0.25]], "relaxed_in": "r²SCAN", "starting_structure": "a calculated one from the Alexandria database"}, "values": {"mean_charges_e": {"Pd": -0.49, "In": 0.67, "Sb": 0.39}, "mean_basin_volumes_Å3": {"Pd": 19.2, "In": 19.5, "Sb": 22.4}}, "ground_state": {"method": "r²SCAN", "program": "our DFT code", "energy_above_hull_meV_per_atom": 0, "magnetic_order": "none"}, "run_times": {"this_property": ["Our DFT code, r²SCAN single point with Bader charges (12 atoms, 360 k-points): 52 s on 4 vCPUs (AMD EPYC)."]}}